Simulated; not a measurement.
{"material": "amorphous Hf₆₃Zr₃₇ oxide", "nominal_atomic_percent": {"Hf": 21.0, "O": 66.67, "Zr": 12.33}, "how_its_cells_were_made": "The learned potential PET-MAD-S 1.6 cooled 6 melts of about 100 atoms (starting temperature 4200 to 4400 K) at 93 to 98 K/ps, with its pressure corrected to DFT's, to 45% of their starting temperature, and then to 300 K in a few ps. VASP, in r²SCAN+rVV10 without spin, then relaxed each glass's atoms and volume at 0 K. Springs kept the hot anions from pairing. So fast a quench leaves more disorder than a real glass has, and the composition may really crystallise or unmix.", "cell": "Number 5 of 6. One cell's values scatter about the glass's.", "atoms_in_the_cell": {"Hf": 21, "O": 68, "Zr": 13}, "structure": {"method": "A learned potential's quench, last relaxed in r²SCAN+rVV10 by our DFT code.", "cubic_cell_side_angstrom": 10.831, "positions_angstrom": {"Hf": [[9.47, 5.57, 4.39], [2.16, 5.02, 4.59], [3.8, 8.26, 0.28], [4.38, 2.54, 6.0], [8.56, 1.49, 10.54], [0.61, 8.32, 3.39], [9.59, 7.93, 7.56], [10.35, 9.51, 0.35], [1.58, 1.08, 5.15], [5.47, 5.2, 0.04], [3.06, 3.52, 9.19], [7.78, 8.15, 4.5], [7.1, 10.16, 1.9], [4.25, 6.12, 7.95], [0.83, 1.4, 9.91], [10.73, 4.06, 7.35], [6.85, 8.18, 10.02], [4.99, 6.83, 3.39], [4.81, 0.86, 10.47], [8.53, 5.23, 9.37], [2.52, 8.04, 5.9]], "O": [[6.7, 0.92, 0.36], [6.21, 0.45, 3.27], [9.94, 7.7, 4.44], [6.4, 6.37, 4.65], [10.24, 5.91, 8.31], [1.61, 4.73, 8.27], [3.06, 9.13, 1.97], [5.71, 6.74, 6.97], [5.58, 0.86, 5.76], [6.35, 4.97, 8.76], [6.69, 9.6, 8.78], [5.27, 2.9, 4.16], [2.86, 1.47, 9.36], [8.61, 2.07, 3.22], [6.2, 8.64, 3.16], [4.05, 8.16, 4.47], [1.95, 4.05, 2.51], [6.33, 3.28, 6.49], [8.96, 0.09, 1.26], [1.3, 10.68, 0.23], [5.34, 1.07, 8.36], [3.95, 5.15, 3.66], [10.51, 0.26, 5.26], [10.01, 5.19, 0.03], [8.38, 8.53, 0.59], [4.77, 6.71, 1.35], [10.2, 5.13, 2.61], [4.99, 2.98, 10.01], [8.2, 1.19, 5.98], [2.73, 3.03, 4.84], [2.1, 7.42, 10.61], [8.52, 6.75, 6.09], [5.12, 7.23, 9.71], [5.72, 9.35, 0.6], [8.17, 6.65, 3.04], [0.37, 2.35, 6.3], [8.53, 9.76, 3.48], [8.07, 4.24, 4.82], [8.58, 4.24, 7.57], [10.3, 2.21, 0.64], [9.9, 0.17, 9.71], [10.56, 8.29, 9.45], [5.22, 4.01, 1.57], [3.7, 5.25, 9.88], [8.97, 9.77, 7.2], [0.69, 7.78, 6.98], [0.31, 10.04, 2.32], [3.04, 6.0, 6.14], [7.85, 3.37, 10.14], [1.6, 3.27, 10.61], [3.37, 0.51, 3.94], [0.22, 4.9, 5.46], [7.38, 6.07, 0.18], [2.95, 7.71, 8.04], [1.58, 9.51, 4.72], [0.96, 1.45, 3.23], [10.72, 7.75, 1.5], [3.67, 1.42, 1.3], [1.77, 6.89, 4.03], [6.61, 9.31, 5.7], [3.79, 9.98, 9.87], [4.11, 3.93, 7.49], [2.97, 1.31, 6.69], [7.97, 1.34, 8.49], [3.72, 9.66, 6.44], [10.43, 2.49, 8.65], [1.02, 0.09, 8.02], [8.09, 7.16, 8.75]], "Zr": [[0.35, 3.89, 1.26], [3.0, 10.6, 8.05], [7.0, 5.34, 6.39], [7.19, 2.23, 4.6], [4.99, 10.06, 4.52], [6.89, 10.73, 7.18], [2.29, 0.1, 2.16], [9.84, 0.55, 3.35], [3.9, 3.19, 2.7], [6.52, 2.89, 8.55], [1.22, 6.9, 8.93], [9.91, 0.83, 7.24], [9.09, 6.59, 1.33]]}}, "density": {"method": "The volume that VASP's r²SCAN+rVV10 gave after the learned potential's quench.", "known_error": "It was 4% from the measured density (root mean square) in 45 oxide glasses and dense films.", "g_per_cm3": 7.87}, "thermal_conductivity": {"method": "Calculated by the harmonic theory of Allen and Feldman, in r²SCAN+rVV10 without spin, by our plane-wave PAW DFT code. That relaxed the cell's atoms again at its volume, to 0.003 eV/Å, and found its force constants by perturbation theory, at 500 eV and Γ. They were interpolated to 4×4×4 wavevectors, with the long-ranged forces of the Born charges. A mode's diffusivity sums its couplings to the others by the heat flux, and we gave that sum's delta function a Gaussian's standard deviation of 1.1 meV, which is four spacings of the lower half of the modes. The modes have Bose–Einstein statistics, and the structure is frozen at every temperature. Anharmonicity, the long free paths of sound waves, any electrons' heat and a film's interfaces are left out.", "known_error": "It usually reads low, and it failed its check on films. For about 55 bulk oxide glasses at room temperature, it gave a median 0.8 of the measured value, and 0.65 to 1.1 for eight in ten. About a quarter of those were measured as diffusivities, which we multiplied by our own heat capacities. For 19 oxide and nitride films the median was 0.8 too, but that range was 0.5 to 1.6, and it predicted the changes between one laboratory's films no better than assuming none. In–Zn and In–Ga–Zn oxides read 0.45 to 0.75, and no oxide of Hf or Zr could be checked. Other temperatures are nearly unchecked, and the cold values can be much lower still, as Si₃N₄'s was at 100 K.", "at_300_k_w_per_m_k": 0.895, "along_x_y_and_z_at_300_k_w_per_m_k": [0.973, 0.823, 0.89], "by_temperature_w_per_m_k": {"100 K": 0.427, "150 K": 0.6, "200 K": 0.732, "250 K": 0.827, "300 K": 0.895, "400 K": 0.981, "500 K": 1.03, "600 K": 1.06}}, "dielectric_response": {"method": "Perturbation theory in r²SCAN+rVV10 by our DFT code, on a shifted 2×2×2 mesh, with the ions' part from the harmonic modes at Γ. One soft mode can dominate that part in a cell.", "known_error": "These weren't themselves checked against measurements. In 356 oxide cells both constants were a median 2% above those of a method in VASP, whose static constant erred by about 25% against measured oxides. That one was 1.6 to 1.8 times too high for five of nine films with much La or Zr, and only 0.4 to 0.6 of the four highest measured constants, those of Nb₂O₅, SrTa₂O₆, LaLuO₃ and a bismuth borate.", "electronic_dielectric_constant": 4.52, "static_dielectric_constant": 22.7, "mean_born_charges_e": {"Hf": 5.06, "O": -2.55, "Zr": 5.16}}, "run_times": ["r²SCAN+rVV10 relaxation, perturbation theory with a field and Allen–Feldman sums in our DFT code (102 atoms): 850 s on 16 vCPUs (AMD EPYC)."]}